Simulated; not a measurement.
{"formula": "Dy(SeO3)Cl", "space_group": "Pnma", "property": "pair of antisites", "of": {"defect": "Cl and O on each other's sites", "charge": 0}, "method": {"name": "r²SCAN supercell, relaxed in a fixed cell", "program": "our DFT code", "known_error": "It wasn't checked against measurement; in our tests larger cells changed it by up to 0.52 eV, and may change it by more where the two atoms aren't neighbours or leave their sites."}, "notes": ["Two nearby atoms of unlike elements, from among Cl and O, were exchanged in a supercell of 72 atoms that repeats every 10.1 Å, and all atoms were relaxed in the fixed cell.", "Only the neutral defect was calculated, though in a crystal with a gap a charged one may cost less.", "An element's sites are numbered in the order in which the structure lists them.", "The remaining notes are on the crystal's structure and ground state.", "Dy is calculated as trivalent, with its 4f electrons held in the core, so their moment and levels are left out. Its PAW file is pslibrary's, regenerated with an added f projector that was set by agreement with VASP.", "The gap in r²SCAN is usually too narrow, but the 4f levels that are left out, above all Pr's and Tb's, can really lie inside a wide gap, and make the real one narrower still."], "values": {"energy_to_exchange_two_nearby_atoms_eV": 2.88}, "structure": {"cell": {"a": 7.286, "b": 6.938, "c": 8.79}, "sites": [["Dy", "4c", 0.1035, 0.25, 0.0385], ["Se", "4c", 0.2113, 0.25, 0.6323], ["Cl", "4c", 0.436, 0.25, 0.1846], ["O", "4c", 0.2504, 0.25, 0.8198], ["O", "8d", 0.1407, 0.573, 0.0691]], "relaxed_in": "r²SCAN", "starting_structure": "a calculated one from the Materials Project"}, "ground_state": {"method": "r²SCAN", "program": "our DFT code", "energy_above_hull_meV_per_atom": 0, "magnetic_order_without_4f_moments": "none"}, "notes_on_the_results": {"notes": ["The cheapest pair is Cl–O1 (3.91 Å), whose exchange takes 2.88 eV.", "The mean distance to the atoms that were nearest to each site goes from 2.73 to 2.08 Å with O on Cl's site (2 Dy) and from 1.67 to 2.33 Å with Cl on O1's site (1 Se). The distances that shorten by 0.4 Å or more, to under 3.6 Å, are 2 Dy–O from 2.73 to 2.08 Å, 1 Cl–Se from 3.43 to 2.86 Å, 1 Cl–O from 3.84 to 3.40 Å and 2 Cl–O from 4.00 to 3.46 Å. One Dy atom moves by 0.6 Å.", "The crystal's gap in r²SCAN is 5.00 eV, and the swap leaves 4.0 electrons in it, about 0.6 eV above the valence band, and 2.0 empty states in it, about 3.1 eV above the valence band, and 2.0 empty states in it, about 4.6 eV above the valence band. Further filled levels lie up to about 0.3 eV above the valence band.", "A learned potential (PET-OMat) gave DFT its first guesses. It also pushed the atoms around this pair to look for other minima, and the lowest that it reached in that way led DFT to the same energy as another starting structure. Also relaxed: Cl–O1 (3.48 Å), 0.01 eV higher; Cl–O2 (3.27 Å), 0.25 eV higher; Cl–O2 (3.45 Å), 0.26 eV higher; Cl–O2 (3.64 Å), 0.27 eV higher. The relaxation kept any symmetry that the pair has, which may be all that stops its atoms from going back."]}, "run_times": {"this_property": ["The learned potential PET-OMat, relaxations of a supercell with an antisite pair (72 atoms, 5 defect positions): 2.2 min on 16 vCPUs (AMD EPYC).", "Our DFT code, r²SCAN relaxation in a fixed cell, 8 runs (72 atoms, 6 k-points): from 31 s (8 steps) to 60 s (10 steps) on 16 vCPUs (AMD EPYC), summing to 6.1 min.", "Our DFT code, r²SCAN single point, 16 runs (72 atoms): from 28 s (6 k-points, spin-polarised) to 49 s (18 k-points) on 16 vCPUs (AMD EPYC), summing to 10 min.", "Our DFT code, r²SCAN single point, 2 runs (24 atoms): 16 s (18 k-points) and 34 s (54 k-points) on 4 vCPUs (AMD EPYC).", "Together these used 5.0 vCPU-hours.", "Its runs, timed or not, include those on the perfect crystal."]}}